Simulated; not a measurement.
{"formula": "KGdTe4", "space_group": "P4/nbm", "property": "band gap", "method": {"name": "HSE06, without phonons or spin–orbit coupling, but for the values that name the coupling", "program": "dft"}, "notes": ["Whether the gap is direct is judged in the zone of the magnetic cell, which is twice as large as the crystal's primitive cell and folds its bands.", "That is with the moments along c, and is only an estimate, since a magnet's band edges may be other states in the two methods.", "The remaining notes are on the crystal's structure and ground state.", "r²SCAN+rVV10 can choose the wrong magnetic order, or give one to a crystal that really has none."], "structure": {"origin_choice": 2, "cell": {"a": 6.85, "c": 8.642}, "sites": [["K", "2a", 0.25, 0.25, 0], ["Gd", "2b", 0.25, 0.25, 0.5], ["Te", "8m", 0.1056, 0.8944, 0.7147]], "relaxed_in": "r²SCAN+rVV10", "starting_structure": "a measured one from the Crystallography Open Database"}, "values": {"band_gap_eV": 0.73, "gap_type": "indirect", "least_direct_gap_eV": 0.89, "band_gap_with_spin_orbit_eV": 0.68}, "ground_state": {"method": "r²SCAN+rVV10", "program": "dft", "energy_above_hull_meV_per_atom": 0, "band_gap_eV": 0.45, "band_gap_with_spin_orbit_eV": 0.4, "magnetic_order": "antiferromagnetic"}, "notes_on_the_results": {"notes": ["The gap with spin–orbit coupling is HSE06's, less the 0.05 eV that the coupling takes from the gap in r²SCAN+rVV10 on this structure."], "on_the_method": {"known_error": "In our tests on 27 semiconductors to which it gave under 1 eV, HSE06 missed the measured gap by 0.2 eV on average."}}, "run_times": {"this_property": ["HSE06 single point with band energies (24 atoms, 16 k-points, bands at 5 k-points, spin-polarised): 1.9 min on 32 vCPUs (AMD EPYC).", "PBEsol+U single point, 2 runs (24 atoms, 9 k-points, spin-polarised): 20 to 21 s each on 4 vCPUs (AMD EPYC).", "PBEsol+U search for the lowest filling of the orbitals (24 atoms, 9 k-points, spin-polarised, light settings): 2.0 min on 4 vCPUs (AMD EPYC).", "HSE06 single point with band energies (24 atoms, 16 k-points, bands at 5 k-points, spin-polarised): 14 min on 32 vCPUs (AMD EPYC).", "Together these used 8.7 vCPU-hours."]}}